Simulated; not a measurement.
{"formula": "HfAl2", "space_group": "P6_3/mmc", "property": "relaxed structure and ground state", "method": {"name": "OFR2", "program": "VASP 6.6.1", "in_general": "The crystal is relaxed with density functional theory in VASP, a plane-wave PAW code, using OFR2, a meta-GGA functional that takes the density's Laplacian in place of the orbitals' kinetic energy, with spin. DFT starts from a learned potential's guess (PET-MAD or PET-OMat) where that lies near the starting structure, and from the starting structure too where the guess goes far. A few collinear magnetic orders are tried wherever a moment survives, and the relaxation keeps the starting symmetry unless such an order lowers it. All this is at 0 K, for perfectly ordered crystals, without zero-point energy, spin–orbit coupling, a Hubbard U or long-range dispersion forces. VASP gives the energies, forces and stresses, and our own optimiser moves the atoms and the cell, with the stress corrected for the finite cutoff. In our tests 14 of 17 magnets with up to four atoms gave a result, for 4 to 38 core-hours each, and most larger ones hadn't after three hours on 16 CPUs. Its stress missed its energy's slope by enough to move the volumes of elemental H, Mn and Fe by 4 to 5%, and its forces on Zr were noisy by up to 0.08 eV/Å. Two elements that it doesn't take here converged in it to energies that seem too low by over 0.1 eV per atom, and a compound could do the same.", "caveats": ["In our tests this functional took one or more elements, which it isn't run on, to energies that seem too low by over 0.1 eV per atom. A compound could do the same."]}, "structure": {"cell": {"a": 5.21, "c": 8.615}, "sites": [["Hf", "4f", "1/3", "2/3", 0.0641], ["Al", "2a", 0, 0, 0], ["Al", "6h", 0.8292, 0.6584, 0.25]], "relaxed_in": "OFR2", "starting_structure": "a calculated one from the Materials Project", "before_relaxation": {"space_group": "P6_3/mmc", "cell": {"a": 5.221, "c": 8.656}, "sites": [["Hf", "4f", "1/3", "2/3", 0.0648], ["Al", "2a", 0, 0, 0], ["Al", "6h", 0.8293, 0.6586, 0.25]]}}, "values": {"volume_Å3_per_atom": 16.88, "density_g_per_cm3": 7.62, "formation_energy_eV_per_atom": -0.477, "band_gap_eV": 0.0, "magnetic_order": "none"}, "notes_on_the_results": {"notes": ["Relaxed HfAl₂: space group P6_3/mmc, 12 atoms in the primitive cell, 16.88 Å³ per atom, 7.62 g/cm³", "Neighbours: Hf has 12 Al (9 at 3.06 and 3 at 3.08 Å) and 4 Hf at 3.20 Å. Al1 has 6 Al at 2.65 Å and 6 Hf at 3.06 Å [icosahedron]. Al2 has 6 Al (2 at 2.54, 2 at 2.65 and 2 at 2.67 Å) and 6 Hf (4 at 3.06 and 2 at 3.08 Å) [icosahedron].", "Formation energy: −0.477 eV per atom, from hcp Hf (space group P6_3/mmc) and fcc Al (space group Fm-3m).", "Magnetism: no moments. No lower state came from starting with parallel spins.", "Band gap (OFR2): none, so it is a metal. The density of states at the Fermi level, averaged over about 0.1 eV, is 0.31 per eV per atom."]}, "run_times": {"this_calculation": ["VASP, OFR2 single point, 4 runs (12 atoms): from 2.0 min (144 k-points, light settings) to 4.7 min (144 k-points, spin-polarised, light settings) on 4 vCPUs (AMD EPYC), summing to 13 min.", "The learned potential PET-OMat, finite-difference Hessian to precondition DFT's relaxation, 2 runs (12 atoms): 8 to 9 s each on 4 vCPUs.", "VASP, OFR2 relaxation, 2 runs (12 atoms): 3.5 min (320 k-points, 3 steps) and 3.6 min (144 k-points, 4 steps) on 16 vCPUs (AMD EPYC).", "VASP, OFR2 single point with band energies (12 atoms, 320 k-points, bands at 288 k-points): 6.8 min on 16 vCPUs (AMD EPYC).", "Together these used 4.6 vCPU-hours."]}}